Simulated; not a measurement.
{"material": "amorphous Si₀.₈Nb₀.₂O₁.₈N₀.₂ on GaN", "family": "amorphous insulators on GaN and silicon carbide", "design": {"channel": "GaN", "host": "Si", "guest": "Nb", "share": 0.2, "nitrogen": 0.1}, "what": "one cell of amorphous Si₀.₈Nb₀.₂O₁.₈N₀.₂", "formula": "Nb8N8O72Si32", "method": "Quenched from the melt with the learned potential PET-MAD, which also gave the vibrations, and relaxed with its cell in r²SCAN (our DFT code). The gap with vibrations is from one snapshot, so its difference from the gap at rest is noisy. A gap is at Γ. It passes over one filled level for every 20 anions, and up to as many empty ones that are spread over fewer than ten atoms. The optical permittivity is from r²SCAN in VASP.", "check_against_measurements": {"summary": "Barriers for holes were compared with 18 photoemission values from three groups, mostly of simple oxides on GaN. A change of insulator within one group's values was 0.63 eV off, against 1.03 eV for predicting no change, but among the metal oxides alone it was hardly better than predicting no change. Barriers for electrons failed the same check (1.6 eV off, no better than no change), and oxynitrides, the interface's own dipole and the other properties are unchecked.", "properties": {"barrier for holes": {"bar": "missed, with an error in a change of 0.63 eV, where 0.5 was allowed and predicting no change gives 1.03", "least_change_taken_as_resolved": "0.65 eV"}}, "failed": {"barrier for electrons": "an error in a change of 1.63 eV, against a bar of 0.50 and 1.60 for predicting no change"}}, "known_limit": "Against 12 measured cases on GaN and SiC, ten of this method's conduction edges were within about 0.8 eV, as often high as low. MgO's was about 3 eV too low, and that of an oxide of Al and Ti 1.5 eV too high. So a change in the barrier for electrons between insulators was no better than predicting none.", "caveats": ["By our own rule, a cell is partly crystallised if its cations' strongest Bragg peak is over half a perfect crystal's. Glassy ones have 0.15 to 0.4 of it, and some lie between.", "The hybrid's gaps of these glasses can miss those of real films by about 2 eV either way. Silica's is 9.9 eV against a measured 8.9 (Afanas'ev and Stesmans, 2000), and MgO's barriers on GaN are 2.3 eV for holes and 0.1 for electrons, against a measured 1.2 and 2.8 (Supardan and colleagues, 2019)."], "quench_ps": 13.8, "partly_crystallised": false, "density_g_cm3": 2.463, "optical_permittivity_zz": 2.609, "gap_ev": {"r2scan": 2.414, "hse06": 3.393, "dielectric_dependent_pbe0": 5.319, "dielectric_dependent_pbe0_with_vibrations": 5.101}, "cations": {"Nb": {"anions_around": 5.0, "median_bond_angstrom": 1.919}, "Si": {"anions_around": 4.0, "median_bond_angstrom": 1.627}}, "largest_force_left_ev_angstrom": 0.034, "structure_from_learned_potential": {"lattice_angstrom": [[12.447, 0.0, 0.0], [0.0, 12.447, 0.0], [0.0, 0.0, 12.447]], "sites_fractional": [["Nb", 0.6795, 0.5633, 0.9451], ["N", 0.3023, 0.3247, 0.8109], ["Si", 0.9552, 0.4509, 0.4287], ["O", 0.5635, 0.2421, 0.8162], ["O", 0.628, 0.4912, 0.3937], ["O", 0.8044, 0.641, 0.9166], ["O", 0.7827, 0.9958, 0.4131], ["Si", 0.7306, 0.1166, 0.4326], ["O", 0.9859, 0.4357, 0.5568], ["Nb", 0.5913, 0.7739, 0.5041], ["O", 0.0327, 0.1686, 0.5026], ["O", 0.2321, 0.4311, 0.4439], ["O", 0.6552, 0.4202, 0.8959], ["N", 0.0058, 0.7513, 0.9388], ["Si", 0.7824, 0.4569, 0.1808], ["O", 0.8923, 0.346, 0.7968], ["O", 0.7685, 0.5596, 0.2593], ["O", 0.0954, 0.5352, 0.1288], ["O", 0.6858, 0.7981, 0.6403], ["O", 0.4776, 0.7721, 0.4064], ["O", 0.6814, 0.1008, 0.9241], ["O", 0.9856, 0.4581, 0.9617], ["O", 0.0246, 0.5021, 0.7578], ["O", 0.1313, 0.5891, 0.5993], ["O", 0.7206, 0.5022, 0.0739], ["Nb", 0.3245, 0.2569, 0.9641], ["Si", 0.1325, 0.7638, 0.9662], ["O", 0.7353, 0.3438, 0.2228], ["Nb", 0.0638, 0.1098, 0.6342], ["Si", 0.9967, 0.4096, 0.8442], ["Si", 0.3393, 0.4806, 0.4978], ["O", 0.0684, 0.7257, 0.2562], ["Si", 0.2402, 0.2702, 0.1818], ["O", 0.3608, 0.4454, 0.6212], ["O", 0.1967, 0.2708, 0.0585], ["O", 0.8741, 0.1843, 0.9253], ["Si", 0.5655, 0.0493, 0.6007], ["Si", 0.2987, 0.6687, 0.7955], ["O", 0.9338, 0.1093, 0.3228], ["O", 0.6927, 0.1611, 0.3165], ["O", 0.4826, 0.4358, 0.7942], ["Si", 0.4906, 0.7502, 0.9394], ["Si", 0.6479, 0.1452, 0.8061], ["O", 0.2148, 0.1617, 0.2554], ["Si", 0.2219, 0.6754, 0.5674], ["O", 0.421, 0.7054, 0.8341], ["N", 0.0466, 0.5084, 0.3545], ["O", 0.8141, 0.7982, 0.051], ["Si", 0.0466, 0.8527, 0.2404], ["O", 0.2086, 0.7151, 0.8709], ["Nb", 0.2591, 0.0227, 0.2909], ["O", 0.231, 0.5827, 0.2745], ["O", 0.6439, 0.6115, 0.7856], ["O", 0.2831, 0.7143, 0.6754], ["Nb", 0.368, 0.6803, 0.3425], ["Si", 0.3608, 0.4356, 0.7516], ["Si", 0.1442, 0.6414, 0.1874], ["Si", 0.0736, 0.4804, 0.6384], ["Si", 0.1828, 0.3018, 0.7547], ["Si", 0.8942, 0.7091, 0.9925], ["N", 0.541, 0.9279, 0.5347], ["O", 0.601, 0.0532, 0.7254], ["Si", 0.735, 0.5639, 0.3851], ["Si", 0.6936, 0.2229, 0.2005], ["Si", 0.7906, 0.1135, 0.9966], ["O", 0.1642, 0.7816, 0.5152], ["O", 0.0879, 0.314, 0.8429], ["O", 0.8261, 0.1879, 0.4846], ["O", 0.8125, 0.9557, 0.211], ["O", 0.4405, 0.0894, 0.5822], ["O", 0.8475, 0.999, 0.0094], ["O", 0.7557, 0.1906, 0.7481], ["N", 0.1956, 0.7197, 0.0879], ["O", 0.1606, 0.9165, 0.2215], ["O", 0.3375, 0.985, 0.1698], ["O", 0.5127, 0.6981, 0.6081], ["O", 0.1091, 0.9674, 0.6156], ["O", 0.6417, 0.1202, 0.5247], ["O", 0.575, 0.8203, 0.8661], ["Si", 0.413, 0.9829, 0.5083], ["O", 0.6978, 0.6852, 0.4307], ["O", 0.9867, 0.885, 0.1302], ["Si", 0.1886, 0.9083, 0.5253], ["Si", 0.5175, 0.4719, 0.3252], ["O", 0.1738, 0.9788, 0.4183], ["O", 0.8372, 0.5105, 0.4444], ["O", 0.203, 0.3715, 0.2496], ["O", 0.9549, 0.1437, 0.729], ["O", 0.9432, 0.3245, 0.3824], ["O", 0.773, 0.1666, 0.113], ["O", 0.3815, 0.0159, 0.3858], ["O", 0.9061, 0.4272, 0.1523], ["O", 0.2965, 0.5397, 0.7966], ["O", 0.9712, 0.9005, 0.3378], ["O", 0.1754, 0.1795, 0.7003], ["O", 0.4176, 0.8102, 0.0259], ["O", 0.3679, 0.2546, 0.1482], ["Si", 0.8696, 0.2191, 0.8011], ["Si", 0.4891, 0.3126, 0.1301], ["O", 0.3415, 0.1235, 0.9392], ["N", 0.5138, 0.4076, 0.2138], ["O", 0.473, 0.596, 0.2885], ["N", 0.4686, 0.3312, 0.9912], ["Si", 0.8626, 0.9078, 0.099], ["O", 0.4373, 0.4413, 0.4249], ["Si", 0.9782, 0.5086, 0.0815], ["Si", 0.5428, 0.3554, 0.8785], ["Si", 0.1688, 0.468, 0.3337], ["Nb", 0.5937, 0.7357, 0.7368], ["N", 0.3151, 0.6202, 0.4822], ["O", 0.5771, 0.2154, 0.1449], ["O", 0.1587, 0.3817, 0.656], ["O", 0.1954, 0.8862, 0.9845], ["O", 0.9131, 0.6196, 0.0862], ["Nb", 0.2868, 0.8517, 0.0989], ["O", 0.5596, 0.6498, 0.9885], ["O", 0.321, 0.783, 0.2486], ["Si", 0.8757, 0.9888, 0.3202], ["Si", 0.9353, 0.2026, 0.4162], ["O", 0.3134, 0.9184, 0.5614]]}, "structure_after_r2scan": {"lattice_angstrom": [[12.787, 0.379, 0.038], [0.379, 12.393, -0.258], [0.038, -0.258, 12.381]], "sites_fractional": [["Nb", 0.688, 0.5564, 0.9376], ["N", 0.3003, 0.3188, 0.8004], ["Si", 0.9522, 0.4656, 0.4357], ["O", 0.5721, 0.2285, 0.8259], ["O", 0.6228, 0.4881, 0.3971], ["O", 0.8089, 0.6344, 0.9173], ["O", 0.7871, 0.0133, 0.4049], ["Si", 0.7218, 0.1315, 0.4207], ["O", 0.9779, 0.4672, 0.5663], ["Nb", 0.5731, 0.774, 0.5109], ["O", 0.0068, 0.1667, 0.506], ["O", 0.2338, 0.4187, 0.4384], ["O", 0.65, 0.4152, 0.8903], ["N", 0.0114, 0.7282, 0.9425], ["Si", 0.7806, 0.4533, 0.1773], ["O", 0.8954, 0.3562, 0.8026], ["O", 0.747, 0.5569, 0.2559], ["O", 0.0869, 0.5373, 0.1408], ["O", 0.6689, 0.7939, 0.6438], ["O", 0.4482, 0.7728, 0.4307], ["O", 0.7087, 0.0835, 0.9061], ["O", 0.985, 0.4576, 0.9725], ["O", 0.0194, 0.5137, 0.7697], ["O", 0.126, 0.6069, 0.6141], ["O", 0.7342, 0.4924, 0.0623], ["Nb", 0.3292, 0.2602, 0.956], ["Si", 0.1331, 0.7419, 0.9742], ["O", 0.7381, 0.3404, 0.2126], ["Nb", 0.0598, 0.1133, 0.6318], ["Si", 0.9971, 0.4175, 0.8492], ["Si", 0.3389, 0.4618, 0.4926], ["O", 0.0732, 0.7344, 0.2712], ["Si", 0.2467, 0.2683, 0.1763], ["O", 0.3653, 0.4061, 0.6056], ["O", 0.2059, 0.2593, 0.0521], ["O", 0.8738, 0.196, 0.9281], ["Si", 0.5701, 0.0559, 0.5914], ["Si", 0.3044, 0.6568, 0.7989], ["O", 0.9248, 0.1276, 0.3153], ["O", 0.6806, 0.1677, 0.3039], ["O", 0.4845, 0.4146, 0.7781], ["Si", 0.4863, 0.7357, 0.9461], ["Si", 0.6657, 0.1409, 0.7983], ["O", 0.23, 0.1614, 0.2494], ["Si", 0.2252, 0.6741, 0.5809], ["O", 0.4224, 0.6847, 0.8417], ["N", 0.0457, 0.5123, 0.3639], ["O", 0.8236, 0.8089, 0.0389], ["Si", 0.0525, 0.8602, 0.2435], ["O", 0.2158, 0.683, 0.8862], ["Nb", 0.2644, 0.0212, 0.2941], ["O", 0.2253, 0.5763, 0.2857], ["O", 0.6513, 0.6045, 0.7822], ["O", 0.2793, 0.7214, 0.6901], ["Nb", 0.3545, 0.6756, 0.3601], ["Si", 0.3661, 0.4152, 0.7363], ["Si", 0.1409, 0.6384, 0.201], ["Si", 0.0683, 0.5002, 0.6474], ["Si", 0.1817, 0.3102, 0.7445], ["Si", 0.8966, 0.7024, 0.9913], ["N", 0.5389, 0.9333, 0.5299], ["O", 0.6255, 0.0543, 0.708], ["Si", 0.7221, 0.5628, 0.3843], ["Si", 0.6889, 0.2245, 0.188], ["Si", 0.8047, 0.1099, 0.9878], ["O", 0.1904, 0.783, 0.5138], ["O", 0.0917, 0.3224, 0.8375], ["O", 0.8046, 0.2137, 0.4711], ["O", 0.8246, 0.9659, 0.2016], ["O", 0.4457, 0.1003, 0.5904], ["O", 0.8792, 0.0028, 0.0024], ["O", 0.7625, 0.2036, 0.7479], ["N", 0.192, 0.7067, 0.0992], ["O", 0.1606, 0.9221, 0.2206], ["O", 0.343, 0.9646, 0.1792], ["O", 0.5029, 0.6985, 0.6189], ["O", 0.1114, 0.9686, 0.6156], ["O", 0.632, 0.1266, 0.5095], ["O", 0.5584, 0.8123, 0.8747], ["Si", 0.4123, 0.9944, 0.5164], ["O", 0.6769, 0.6856, 0.4296], ["O", 0.9958, 0.8752, 0.129], ["Si", 0.2003, 0.9125, 0.5289], ["Si", 0.5171, 0.4706, 0.3241], ["O", 0.1821, 0.9767, 0.4198], ["O", 0.8306, 0.5216, 0.4392], ["O", 0.195, 0.3702, 0.2426], ["O", 0.9596, 0.1496, 0.7358], ["O", 0.9433, 0.3364, 0.3959], ["O", 0.7695, 0.1581, 0.1048], ["O", 0.3775, 0.0258, 0.3945], ["O", 0.9068, 0.4326, 0.1645], ["O", 0.3073, 0.5306, 0.7691], ["O", 0.9772, 0.9208, 0.3368], ["O", 0.1693, 0.1911, 0.6784], ["O", 0.4089, 0.788, 0.037], ["O", 0.3718, 0.2689, 0.1432], ["Si", 0.871, 0.2306, 0.8047], ["Si", 0.4886, 0.3218, 0.1204], ["O", 0.3633, 0.1273, 0.9293], ["N", 0.5211, 0.4166, 0.204], ["O", 0.4649, 0.597, 0.3019], ["N", 0.4634, 0.3408, 0.9835], ["Si", 0.8788, 0.9114, 0.091], ["O", 0.4356, 0.4281, 0.4123], ["Si", 0.9735, 0.512, 0.0942], ["Si", 0.5438, 0.3504, 0.8739], ["Si", 0.1644, 0.4645, 0.3374], ["Nb", 0.588, 0.729, 0.7415], ["N", 0.3135, 0.6024, 0.4976], ["O", 0.5782, 0.2214, 0.1266], ["O", 0.1543, 0.3974, 0.6542], ["O", 0.1916, 0.8639, 0.9911], ["O", 0.906, 0.6256, 0.0957], ["Nb", 0.278, 0.8354, 0.1091], ["O", 0.5686, 0.641, 0.9904], ["O", 0.3066, 0.7732, 0.2614], ["Si", 0.8787, 0.0054, 0.3129], ["Si", 0.9197, 0.2164, 0.4172], ["O", 0.3167, 0.9363, 0.5723]]}, "run_times": ["r²SCAN and HSE06 on the channel's crystal in our DFT code (4 atoms): 11 s on 16 vCPUs (Intel Xeon).", "melt, quench and vibrations of the glass with PET-MAD, 6 runs (120 atoms): 1,281 to 1,448 s each on 4 vCPUs (Intel Xeon).", "r²SCAN relaxation of the glass in our DFT code, 6 runs (120 atoms): 197 to 695 s each on 16 vCPUs (AMD EPYC, Intel Xeon).", "levels of the glass in our DFT code, once with HSE06 and twice with dielectric-dependent PBE0, 6 runs (120 atoms): 261 to 996 s each on 16 vCPUs (AMD EPYC, Intel Xeon).", "melt and quench of the insulator on the channel with PET-MAD, 10 runs (296 atoms): 932 to 1,786 s each on 16 vCPUs (AMD EPYC, Intel Xeon).", "r²SCAN relaxation of the stack in our DFT code, 10 runs (386 atoms): 459 to 1,444 s each on 16 vCPUs (AMD EPYC, Intel Xeon)."]}